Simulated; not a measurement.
{"about": "The threshold displacement energy is the least kinetic energy that one atom of a crystal has to be given for a defect to be left behind. It decides which ions and electrons damage the crystal in plasma etching, ion implantation and electron microscopy, and it depends strongly on the direction of the kick.", "case": "As, bonded to 2 Ga and 2 In, in InGaAs2 (CuAu-ordered zinc blende structure), kicked in one direction (about 3° off [1 −1 −1], 66° from pointing at a bonded neighbour)", "series": ["Displacing As, bonded to 2 Ga and 2 In, in InGaAs2 (CuAu-ordered zinc blende structure), as the kick's direction (indexed in pseudo-cubic axes) changes", "Displacing an atom Z, bonded to 2 A and 2 X, in crystals AXZ2 of the CuAu-ordered zinc blende structure, with the kick's direction fixed (about 3° off [1 −1 −1], 66° from pointing at a bonded neighbour), as the crystal changes"], "method": "Born–Oppenheimer molecular dynamics in r²SCAN, in VASP (plane waves to 300 eV, the PAW files In_d_GW, Ga, As, one mean-value k-point, no spin, and Gaussian smearing of 0.1 eV), in a cell of 144 atoms at the lattice constants of r²SCAN. One atom of the relaxed crystal is given the kick, and our own velocity Verlet integrator moves the atoms on VASP's forces. Friction on the half of the atoms that lie farthest from the kick stands in for the rest of the crystal. A trajectory ends once every atom is back on a site of its own element, though not necessarily its first one, or once the damage has stopped changing. What is left is then relaxed, and counts as damage if an atom is still out of place and the cell lies over 0.5 eV above the perfect one. The kick is raised in strides of 20%, or more while no atom gets far, and the first stride that leaves damage is halved. Where an atom first went over 1.8 bonds and came back, at under two thirds of the threshold, the kicks 9.5% on either side are tried too. This ordered crystal stands in for the alloy in chips, which is random.", "limits": "The nuclei are classical and start at rest, with no thermal or zero-point motion, which would blur the threshold. The electrons stay in their lowest state without spin, so excited states and doping play no part. The cell as a whole is neutral, though a vacancy and an interstitial in it can take opposite charges. Damage counts as lasting if it's still there at the end, however small the barrier to its healing, so much of it may not survive at room temperature. A stronger kick doesn't always leave more damage, and a narrow window of damage can be missed between the kicks that were tried, or below them.", "tests_of_the_method": "The cell's size, the friction and the rules for ending a trajectory were tested without DFT, on 180 thresholds in eight classical models of Si, diamond, SiC, GaN, CdTe, quartz and MgO, against longer runs in cells of about 4,000 atoms with no friction, and with the damage relaxed in both. Of the thresholds for any damage, 60% were the same and 86% within 20%, but 8% differed by over a factor of 1.5, and those for a vacancy and an interstitial did about as well. In the same models a search in steps of 9.5% found a lower window of damage in a tenth of the cases, a median 30% lower. The PAW files' errors at short range are from two free atoms' energy in r²SCAN, in VASP at 400 eV, less that with all electrons, in PySCF. Of 24 relaxed vacancy–interstitial pairs that were drawn at random (in Al2O3, AlN, GaAs, Ge, MgO, Si3N4, SiC, SiGe, SiO2), and run for 0.5 ps at about 250 K, 24 lasted. ", "lab_check": "In tetrahedral semiconductors this method passed its check against measurements. It sets r²SCAN's least threshold for a vacancy and an interstitial, over 10 to 16 directions, against one study's least threshold for each atom, as measured by irradiation with electrons: Si in Si, 10.4 against 12.9 eV (−19%, Loferski and Rappaport, Phys. Rev. 111, 432 (1958)); Ge in Ge, 9.52 against 14.5 eV (−34%, Loferski and Rappaport, Phys. Rev. 111, 432 (1958)); C in diamond, 31.1 against 35 eV (−11%, Phys. Rev. B 14, 3690 (1976)); C in SiC (3C), 18 against 21 eV (−14%, Limoge, C. R. Physique 9, 370 (2008)); As in GaAs, 10.4 against 10 eV (+4%, Barry et al., IEEE Trans. Nucl. Sci. 37, 1726 (1990)); P in InP, 10.4 against 8 eV (+30%, Massarani and Bourgoin, Phys. Rev. B 34, 2470 (1986)); Ga in GaN, 23.7 against 19 eV (+25%, IEEE Trans. Nucl. Sci. (2002)). The median error is 19%, against a pass mark of 25%. Of the 13 pairs whose measured values differ by a factor of 1.5 or more, 11 are in the right order, against a mark of 80%, and the error in their log ratios is 32% of those ratios' size, against a mark of 50%. Our rule for an empty site was changed after InP's first results had been seen. That is 7 of the 14 atoms that were planned, and the rest were left out for their cost and their little use in chips. Indium in InP wasn't among them, as its two measurements disagree (3 to 4 eV, and 6.7), but our 10.4 eV is at least 55% over both, and with 6.7 the pairs' order would just miss its mark. Our damage may be among any element and has to last only a picosecond or less, whereas a measurement is put down to one element, and sees only defects that last far longer.", "crystal_in_r²SCAN": {"name": "InGaAs2 (CuAu-ordered zinc blende structure)", "axes_in_which_directions_are_indexed_Å": {"a": [4.153, 4.153, 0.0], "b": [-4.153, 4.153, 0.0], "c": [0.0, 0.0, 5.921]}, "volume_per_atom_Å³": 25.53, "masses_Da": {"In": 114.82, "Ga": 69.72, "As": 74.92}, "shortest_distance_between_the_supercell's_images_Å": 17.2, "the_struck_atom's_bonds_Å": {"Ga": [2.48, 2.48], "In": [2.62, 2.62]}, "the_struck_atom's_Bader_charge": -0.73, "mean_Bader_charges": {"In": 0.78, "Ga": 0.68, "As": -0.73}}, "direction": {"name": "about 3° off [1 −1 −1], 66° from pointing at a bonded neighbour", "unit_vector": [0.79, -0.034, -0.612], "atoms_near_its_line": [{"element": "Ga", "ahead_Å": 0.81, "aside_Å": 2.35}, {"element": "In", "ahead_Å": 0.91, "aside_Å": 2.46}, {"element": "In", "ahead_Å": 1.05, "aside_Å": 2.4}, {"element": "As", "ahead_Å": 3.67, "aside_Å": 2.32}, {"element": "In", "ahead_Å": 4.33, "aside_Å": 2.32}, {"element": "Ga", "ahead_Å": 4.43, "aside_Å": 2.34}]}, "threshold_displacement_energy_in_r²SCAN": {"for_any_lasting_damage": {"eV": 10.4, "between_eV": [9.95, 10.9]}, "for_a_vacancy_and_an_interstitial": {"eV": 10.4, "between_eV": [9.95, 10.9]}, "about": "Each is the middle of the two kicks that it lies between. The second needs an empty site: one that is left over when as many sites as possible are each given an atom of their own, within 0.8 of their shortest bond, or 0.65 for an atom of another element that has a nearer site. The second is usually sought up to three times the first, or 153 eV. The first also counts switched bonds and swapped atoms, if they cost over 0.5 eV. Either counts damage among any of the crystal's elements, and not only the struck one."}, "kicks_tried_in_r²SCAN": [{"kick_eV": 6.91, "outcome": "no damage: the crystal healed", "farthest_move_of_the_struck_atom_Å": 2.64, "most_kinetic_energy_of_another_atom_eV": 0.4, "fs": 249, "steps": 50, "drift_in_energy_as_percent_of_the_kick": 0.1}, {"kick_eV": 8.29, "outcome": "no damage: the crystal healed", "farthest_move_of_the_struck_atom_Å": 2.96, "most_kinetic_energy_of_another_atom_eV": 0.6, "fs": 283, "steps": 57, "drift_in_energy_as_percent_of_the_kick": 0.0}, {"kick_eV": 9.95, "outcome": "no damage: the crystal healed", "farthest_move_of_the_struck_atom_Å": 3.67, "most_kinetic_energy_of_another_atom_eV": 0.8, "fs": 769, "steps": 121, "drift_in_energy_as_percent_of_the_kick": 0.4}, {"kick_eV": 10.9, "outcome": "damage (empty sites: 1 As; atoms between sites or sharing one: 1 As and 2 In)", "farthest_move_of_the_struck_atom_Å": 6.2, "most_kinetic_energy_of_another_atom_eV": 0.4, "stored_energy_eV": 6.05, "fs": 811, "steps": 128, "drift_in_energy_as_percent_of_the_kick": -1.2}, {"kick_eV": 11.9, "outcome": "damage (empty sites: 1 As; atoms between sites or sharing one: 1 As)", "farthest_move_of_the_struck_atom_Å": 6.27, "most_kinetic_energy_of_another_atom_eV": 0.5, "stored_energy_eV": 6.17, "fs": 918, "steps": 146, "drift_in_energy_as_percent_of_the_kick": -0.9}], "course_of_the_weakest_damaging_kick_in_r²SCAN": {"kick_eV": 10.9, "columns": ["fs", "the struck atom's distance from its site, Å", "its kinetic energy, eV", "the cell's potential energy, eV"], "rows": [[7.28, 0.38, 10.38, 0.52], [9.45, 0.49, 10.12, 0.78], [13.89, 0.72, 9.55, 1.33], [18.46, 0.94, 9.04, 1.81], [27.96, 1.39, 8.23, 2.55], [40.54, 1.95, 6.89, 3.79], [61.61, 2.71, 3.61, 6.83], [94.03, 3.47, 1.36, 8.33], [135.67, 4.08, 0.53, 8.85], [203.17, 4.54, 0.24, 8.73], [300.67, 5.2, 0.24, 8.61], [450.67, 5.98, 0.07, 7.41], [675.67, 5.62, 0.07, 7.65]], "highest_potential_energy": {"eV": 9.22, "as_percent_of_the_kick": 85, "fs": 165.7, "the_struck_atom's_distance_from_its_site_Å": 4.35}, "most_kinetic_energy_of_another_atom": {"element": "In", "eV": 0.42, "fs": 443.2}, "closest_approaches_Å": {"As–As": 2.13, "As–Ga": 2.29, "As–In": 2.42, "Ga–Ga": 3.64, "Ga–In": 2.71, "In–In": 2.8}, "error_of_the_PAW_files_for_two_free_atoms_that_close_as_percent_of_the_kick": {"As–As": -0.2}}, "what_it_leaves_in_r²SCAN": {"kick_eV": 10.9, "the_struck_atom_ends": "sharing a site of In with an atom of In, 5.2 Å from its start", "empty_sites": [{"element": "As", "from_the_struck_atom's_site_Å": 0.0}], "atoms_out_of_place": 3, "those_atoms": [{"atom": "the struck As (number 2)", "moved_Å": 5.2, "nearest_site": "In", "from_that_site_Å": 1.6, "from_the_nearest_empty_site_or_its_periodic_image_Å": 5.2, "shares_that_site_with_number": 28, "neighbours_Å": [["As", 2.43], ["As", 2.47], ["In", 2.52], ["In", 3.13]]}, {"atom": "another In (number 28)", "moved_Å": 1.14, "nearest_site": "In", "from_that_site_Å": 1.14, "from_the_nearest_empty_site_or_its_periodic_image_Å": 4.46, "shares_that_site_with_number": 2, "neighbours_Å": [["As", 2.52], ["As", 2.53], ["As", 2.55]]}, {"atom": "another In (number 4)", "moved_Å": 1.04, "nearest_site": "In", "from_that_site_Å": 1.04, "from_the_nearest_empty_site_or_its_periodic_image_Å": 1.96, "neighbours_Å": [["As", 2.68], ["As", 2.72], ["Ga", 2.86], ["As", 3.0], ["In", 3.35]]}], "atoms_that_took_a_like_atom's_site": 0, "stored_energy_eV": 6.05, "stored_as_percent_of_the_kick": 55}, "energies_by_method": {"about": "Single points in VASP, without spin, on the r²SCAN structures from the kick of 10.9 eV, each less the perfect cell's energy in the same method. They show how far the methods agree on the energies behind the threshold, and aren't thresholds themselves.", "potential_energy_of_its_highest_frame": {"r²SCAN": {"eV": 9.22}, "PBEsol": {"eV": 8.0, "percent_over_r²SCAN": -13.2}, "RPBE": {"eV": 8.24, "percent_over_r²SCAN": -10.6}, "HSE06": {"eV": 9.62, "percent_over_r²SCAN": 4.4}, "with_other_settings": {"r²SCAN on four k-points": {"eV": 9.16, "percent_over_r²SCAN": -0.7}}, "the_methods_agree_on_its_sign": true}, "energy_stored_in_the_relaxed_damage": {"r²SCAN": {"eV": 6.05}, "PBEsol": {"eV": 5.16, "percent_over_r²SCAN": -14.7}, "RPBE": {"eV": 5.08, "percent_over_r²SCAN": -16.0}, "HSE06": {"eV": 6.22, "percent_over_r²SCAN": 2.9}, "with_other_settings": {"r²SCAN on four k-points": {"eV": 6.02, "percent_over_r²SCAN": -0.5}}, "the_methods_agree_on_its_sign": true}, "spin": "In r²SCAN, a start from parallel moments on the atoms around the damage finds no lower state with spin."}, "projectiles_from_r²SCAN's_threshold_for_any_damage": {"about": "The least energy with which each could hand a free atom of this element 10.4 eV, in one head-on collision. These aren't a real ion's thresholds: it loses energy on its way in and pushes on several atoms at once, but in a compound can hand on more by way of another element's atom.", "ions_eV": {"H": 198.0, "He": 54.0, "B": 23.6, "F": 16.1, "Ar": 11.5, "As": 10.4, "Xe": 11.2}, "electron_keV": 279.0}, "structures": {"about": "Lengths are in Å, positions are Cartesian, and atoms are counted from 0.", "primitive_cell": {"symbols": ["In", "Ga", "As", "As"], "cell": [[4.1531, 0.0, 0.0], [0.0, 4.1531, 0.0], [0.0, 0.0, 5.9211]], "positions": [[0.0, 0.0, 0.0], [2.0765, 2.0765, 2.9606], [0.0, 2.0765, 1.5979], [2.0765, 0.0, 4.3232]]}, "struck_atom_of_the_primitive_cell": 2, "supercell_in_primitive_vectors": [[3, 0, 2], [0, 3, 2], [-3, 0, 2]], "struck_atom_of_the_supercell": {"number": 2, "starts_at": [-8.306, 2.077, 13.44]}, "supercell_after_the_kick_of_10.9_eV": {"symbols": ["In", "Ga", "As", "As", "In", "Ga", "As", "As", "In", "Ga", "As", "As", "In", "Ga", "As", "As", "In", "Ga", "As", "As", "In", "Ga", "As", "As", "In", "Ga", "As", "As", "In", "Ga", "As", "As", "In", "Ga", "As", "As", "In", "Ga", "As", "As", "In", "Ga", "As", "As", "In", "Ga", "As", "As", "In", "Ga", "As", "As", "In", "Ga", "As", "As", "In", "Ga", "As", "As", "In", "Ga", "As", "As", "In", "Ga", "As", "As", "In", "Ga", "As", "As", "In", "Ga", "As", "As", "In", "Ga", "As", "As", "In", "Ga", "As", "As", "In", "Ga", "As", "As", "In", "Ga", "As", "As", "In", "Ga", "As", "As", "In", "Ga", "As", "As", "In", "Ga", "As", "As", "In", "Ga", "As", "As", "In", "Ga", "As", "As", "In", "Ga", "As", "As", "In", "Ga", "As", "As", "In", "Ga", "As", "As", "In", "Ga", "As", "As", "In", "Ga", "As", "As", "In", "Ga", "As", "As", "In", "Ga", "As", "As", "In", "Ga", "As", "As"], "cell": [[12.4592, 0.0, 11.8422], [0.0, 12.4592, 11.8422], [-12.4592, 0.0, 11.8422]], "positions": [[-7.94, 0.46, 12.26], [-6.27, 1.89, 14.33], [-3.71, 2.81, 11.11], [-6.16, 0.02, 16.05], [-8.96, 3.64, 12.46], [-6.38, 6.24, 14.89], [-8.39, 6.11, 13.43], [-6.31, 3.99, 15.95], [-8.29, 4.14, 17.68], [-6.25, 6.22, 20.68], [-8.33, 6.21, 19.32], [-6.25, 4.15, 22.05], [-8.36, 8.35, 17.83], [-6.22, 10.4, 20.76], [-8.31, 10.42, 19.42], [-6.22, 8.29, 22.06], [-4.15, 0.0, 5.95], [-1.94, 1.96, 8.75], [-4.13, 2.09, 7.56], [-1.98, -0.09, 10.17], [-4.05, -0.22, 11.79], [-1.89, 2.03, 14.85], [-3.87, 1.89, 13.4], [-2.03, -0.05, 16.19], [-4.15, -0.02, 17.73], [-2.09, 2.07, 20.69], [-4.16, 2.06, 19.32], [-2.06, 0.02, 22.09], [-5.11, 4.76, 11.87], [-2.05, 6.18, 14.81], [-4.25, 6.41, 13.59], [-2.06, 4.11, 16.17], [-4.25, 4.08, 17.63], [-2.13, 6.2, 20.64], [-4.21, 6.17, 19.26], [-2.2, 4.16, 22.02], [-4.21, 8.4, 11.84], [-2.08, 10.39, 14.79], [-4.18, 10.43, 13.46], [-2.1, 8.29, 16.14], [-4.18, 8.3, 17.74], [-2.01, 10.33, 20.64], [-4.15, 10.37, 19.36], [-2.08, 8.27, 22.02], [-4.14, 8.24, 23.65], [-2.06, 10.34, 26.67], [-4.13, 10.25, 25.31], [-2.09, 8.29, 28.08], [0.05, 0.05, -0.02], [2.0, 2.35, 2.69], [-0.17, 2.13, 1.56], [2.17, 0.18, 4.09], [0.11, 0.01, 5.75], [2.13, 2.07, 8.85], [0.11, 2.02, 7.41], [2.12, -0.01, 10.21], [0.05, -0.05, 11.81], [2.14, 2.07, 14.82], [0.11, 2.01, 13.44], [2.1, 0.0, 16.19], [0.04, -0.03, 17.81], [2.08, 2.08, 20.81], [0.03, 2.06, 19.39], [2.31, 0.12, 22.32], [-0.03, 4.17, 5.93], [2.07, 6.24, 8.89], [-0.05, 6.21, 7.59], [2.12, 4.14, 10.23], [0.14, 4.13, 11.92], [2.1, 6.26, 14.8], [0.01, 6.24, 13.43], [2.08, 4.17, 16.15], [0.02, 4.13, 17.78], [2.04, 6.22, 20.76], [-0.01, 6.22, 19.35], [1.97, 4.15, 22.16], [-0.18, 4.19, 23.63], [2.04, 6.3, 26.68], [-0.03, 6.24, 25.28], [2.03, 4.22, 28.01], [0.0, 8.33, 11.84], [2.11, 10.47, 14.73], [0.0, 10.42, 13.42], [2.07, 8.37, 16.1], [0.01, 8.28, 17.71], [2.1, 10.4, 20.66], [0.06, 10.4, 19.24], [2.05, 8.33, 22.06], [-0.02, 8.29, 23.66], [2.07, 10.39, 26.66], [0.0, 10.35, 25.28], [2.03, 8.35, 28.06], [-0.02, 8.33, 29.7], [2.15, 10.49, 32.73], [0.06, 10.41, 31.32], [2.09, 8.32, 33.95], [4.18, 0.06, 5.78], [6.24, 2.07, 8.85], [4.18, 2.08, 7.46], [6.24, 0.0, 10.23], [4.17, -0.03, 11.84], [6.21, 2.07, 14.82], [4.17, 2.07, 13.43], [6.23, 0.0, 16.19], [4.16, 0.03, 17.81], [6.27, 2.14, 20.84], [4.16, 2.08, 19.42], [6.26, 0.02, 22.14], [4.18, 4.17, 11.85], [6.22, 6.21, 14.81], [4.17, 6.27, 13.42], [6.21, 4.14, 16.19], [4.13, 4.13, 17.79], [6.03, 6.23, 20.75], [4.05, 6.26, 19.31], [5.46, 4.18, 22.1], [4.18, 8.38, 11.84], [6.24, 10.33, 14.82], [4.21, 10.5, 13.41], [6.24, 8.27, 16.19], [4.12, 8.34, 17.72], [6.21, 10.41, 20.69], [4.16, 10.44, 19.28], [6.17, 8.33, 22.08], [4.1, 8.23, 23.69], [6.19, 10.39, 26.66], [4.13, 10.33, 25.28], [6.15, 8.33, 28.05], [8.32, 0.03, 11.84], [10.3, 2.08, 14.83], [8.26, 2.08, 13.45], [10.37, 0.0, 16.17], [8.25, 4.15, 11.84], [10.38, 6.24, 14.82], [8.3, 6.2, 13.45], [10.35, 4.16, 16.19], [8.28, 4.15, 17.79], [10.3, 6.21, 20.8], [8.2, 6.17, 19.47], [10.64, 4.02, 22.03], [8.28, 8.25, 17.84], [10.38, 10.4, 20.74], [8.31, 10.38, 19.36], [10.35, 8.31, 22.12]]}}, "run_times": ["r²SCAN relaxation of the crystal's own cell in VASP (4 atoms): 435 s on 16 vCPUs (Intel Xeon).", "r²SCAN relaxation in VASP (144 atoms): 983 s on 32 vCPUs (AMD EPYC).", "a leg of a r²SCAN trajectory in VASP, 16 runs (144 atoms): 1,186 to 3,735 s each on 32 vCPUs (AMD EPYC, Intel Xeon).", "r²SCAN relaxation after a trajectory, in VASP, 2 runs (144 atoms): 1,419 to 1,861 s each on 32 vCPUs (AMD EPYC).", "single points in VASP (r²SCAN, PBEsol, RPBE), 3 runs (144 atoms): 544 to 611 s each on 32 vCPUs (AMD EPYC).", "single point in VASP (r²SCAN), 4 runs (144 atoms): 574 to 1,468 s each on 32 vCPUs (AMD EPYC, Intel Xeon).", "single points in VASP (r²SCAN, HSE06), 3 runs (144 atoms): 6,244 to 12,027 s each on 32 vCPUs (AMD EPYC).", "r²SCAN single point in VASP, with Bader's charges by critic2 (144 atoms): 457 s on 32 vCPUs (Intel Xeon)."]}